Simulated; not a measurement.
{"formula": "Mg5CdO6", "space_group": "C2/m", "property": "point defect", "of": {"defect": "Cl on O's site", "site": ["O", "8j", 0.2373, 0.1761, 0.2434]}, "method": {"name": "r²SCAN supercell at one k-point, searched from several starting structures in PBEsol, corrected for its size, and set against HSE06's band edges", "program": "VASP 6.6.1, with our DFT code for the band edges and the permittivity, and pydefect 0.10.1 for the correction"}, "notes": ["Charges from +1 to −1 were calculated, in a supercell of 96 atoms whose images lie 10.6 Å apart. There, at one mean-value k-point, away from Γ, VASP relaxed eleven defect structures with PBEsol, and then, with r²SCAN, the best at each charge that the defect held. A relaxation stops, often at its first step in the second functional, once it is predicted to gain under 4 meV more in the first or 8 meV in the second, and that gain is counted. One that runs out of steps may have up to 50 meV left. The size correction (after Kumagai and Oba) uses a static permittivity of 12.3 to 13.0 by axis. Of two sites it is on the one that is lowest at a charge of +1, by 0.25 eV in PBEsol. Its other charges were started only there, and on another site its levels may differ.", "The remaining notes are on the crystal's structure and ground state.", "The gap in r²SCAN is typically 20 to 30% too narrow, by our tests."], "caution": "Some of these results are doubtful; see the notes after them.", "values": {"host_band_gap_eV": 4.55, "stable_charges": [1, 0], "transition_levels": [{"charges": "+1/0", "above_valence_band_eV": 4.53, "below_conduction_band_eV": 0.03, "kind": "shallow donor"}], "formation_energy_with_fermi_level_at_valence_band_top_eV": {"+1": 0.62, "0": 5.15}, "formation_energy_with_fermi_level_in_mid_gap_eV": 2.9, "growth_for_these_energies": {"favours_the_defect": "most", "chemical_potentials_from_elements_at_0_K_eV": {"Cl": -2.08, "O": -2.51}, "in_equilibrium_with": ["the phases into which the crystal would decompose, in its place", "elemental Cd", "solid CdO from the Materials Project", "solid Cd₃O₂Cl₂ from the Materials Project"]}}, "structure": {"cell": {"a": 5.284, "b": 9.145, "c": 5.275, "beta": 109.63}, "sites": [["Mg", "2a", 0, 0, 0], ["Mg", "4g", 0, 0.3331, 0], ["Mg", "4h", 0, 0.1675, 0.5], ["Cd", "2d", 0, 0.5, 0.5], ["O", "4i", 0.2371, 0, 0.7657], ["O", "8j", 0.2373, 0.1761, 0.2434]], "relaxed_in": "r²SCAN", "starting_structure": "a calculated one from the Alexandria database"}, "ground_state": {"method": "r²SCAN", "program": "our DFT code", "energy_above_hull_meV_per_atom": 55, "magnetic_order": "none"}, "notes_on_the_results": {"notes": ["Aligned by the mean electrostatic potential, HSE06's valence-band top lies 0.81 eV below r²SCAN's, and its conduction-band bottom 0.11 eV above r²SCAN's, whose gap is 3.63 eV with the supercell's settings. Unless it is said below, a deep level stays put while those edges move, so its depth changes by that edge's shift.", "The level (+1/0) is shallow: no deeper state of its electron was found by a search that began in PBEsol, and a hydrogen-like model with a calculated band mass of 0.34 free-electron masses binds it by roughly 0.029 eV.", "At a charge of +1, it has 5 Mg at 2.30 to 2.41 Å and 1 Cd at 2.45 Å, where O had 5 Mg at 2.05 to 2.19 Å and 1 Cd at 2.26 Å.", "These energies put the crystal 55 meV per atom above its competing phases of other formulas, so it is taken as level with them, which narrows the chemical potentials' range or fixes them.", "At a charge of −1 the extra electrons spread widely from each of the search's usual starting structures that settled in PBEsol, whose conduction band lies too low. So four distorted starting structures were relaxed again at a k-point where that band lies 0.78 eV higher. None gave a settled structure with those electrons localised in the gap. A DX centre isn't ruled out.", "Cl₂ and O₂ are taken as no richer than at 1000 K and 1 bar, and all else is at 0 K. No growth is in equilibrium with so unstable a crystal. Its own atoms' chemical potentials are on average 0.05 eV higher than those that are used, and one element's may be many times that, which would shift the formation energies, but not the levels.", "Only the nearest neighbours are listed, so longer bonds may be left out. HSE06 often makes so wide a gap too narrow, by a few tenths of an eV or, in the widest, by over 2 eV, so levels may lie further from one edge or both than is given, and one just inside the true gap may be missed. The edges' error also passes into the formation energies of charged states, and of those with a shallow or localised carrier."], "on_the_method": {"known_error": "Twenty donors' levels were 0.15 eV from measured ones on average, but the seven deeper than 0.1 eV were 0.4 off and the worst 1.4; formation energies were 0.5 eV off for Schottky and Frenkel pairs, nearly all in halides, and a like calculation of neutral oxygen vacancies was 0.8 eV off."}}, "run_times": {"this_property": ["Our DFT code, r²SCAN single point (12 atoms, 100 k-points): 6 s on 4 vCPUs (AMD EPYC).", "Our DFT code, HSE06 single point with band energies (12 atoms, 36 k-points, bands at 1 k-point): 17 s on 16 vCPUs (AMD EPYC).", "Our DFT code, r²SCAN single point with band energies (12 atoms, 180 k-points, bands at 4 k-points): 9 s on 4 vCPUs (AMD EPYC).", "Our DFT code, r²SCAN DFPT Γ-point phonons, permittivity and Born charges with their ground state (12 atoms, 100 k-points, further k-points of its own for the field's response): 24 s on 16 vCPUs (AMD EPYC).", "pydefect, finite-size charge corrections, 13 runs: 2 to 3 s each on 4 vCPUs, summing to 31 s.", "Its runs, timed or not, include those on the perfect crystal, and any on an element, but not those behind its hull of competing phases."]}}